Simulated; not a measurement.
{"series": "Guests put into the same voids of amorphous Cu₅₀Ta₅₀, in which only the guest changes", "guest": "In", "host": "amorphous Cu₅₀Ta₅₀", "what": "One extra In atom, put in turn into each cell's roomiest void and the roomiest that lies 4.5 Å or more from that, and the lowest way that was found out of the place in which it comes to rest. That can be the site of a host atom, which it has pushed away. These are single hops, often uphill or with neighbours moving too, and not a path across the film.", "method": "Plane-wave PAW DFT in our DFT code, in neutral cells at the host's own lattice, with a Gaussian smearing of 0.1 eV and no vibrational terms. r²SCAN relaxed the atoms to about 0.025 eV/Å, and ran climbing-image elastic bands to 0.06, at the one k-point (¼, ¼, ¼) and without the program's default test that a top has only one unstable direction. Its energies are single points with a search for lower electronic states, on a shifted 2×2×2 mesh, with a smooth cutoff centred on 510 eV, and are extrapolated to no smearing. PBEsol and RPBE have the same structures, scaled to the host's volume in that functional, with no relaxation or search of their own, so a very low barrier can come out negative. They start from r²SCAN's state, or for a foreign guest from V to Ni afresh, with a moment on it.", "search": "The learned potential PET-MAD-S 1.6 let the guest fall, up to six times, to any lower state that it found within 2 Å or behind a barrier under 0.3 eV. It then pulled it in up to 16 directions until it rested in a well 2 Å or more away, and relaxed up to six of those paths. r²SCAN ran up to four of the lowest. From r²SCAN's start, another learned potential then made bands to up to 32 points around the guest, and r²SCAN ran up to three of the lowest. Where r²SCAN met a lower start, both searches proposed again from there, for up to six rounds in all. r²SCAN's lowest band from the last start that moves the guest 1.8 Å or more is given, with any that ends in a well preferred.", "definitions": "The solution energy is the cell's with the guest, less the host's and that of an atom of the guest's element. Where the host relaxed to a lower state once the guest was taken out, that state is the reference (host_settled_by_eV). The barrier is the path's top over its start, and the top over the element is the sum of those two. Any settling of the glass along the path counts in its top and end. An element's reference is its crystal, relaxed in each functional: body-centred tetragonal In. A rate is (kT/h) exp(−barrier/kT), with that prefactor assumed, for a guest that is already at the start. It ignores the hop back, and so is no rate of diffusion. Neighbours lie within 0.45 Å of the sum of the two covalent radii. Charges and volumes are Bader's, and are null where the program warned of unstable basins at or beside the guest, and for Be, whose charges proved erratic. Moments are Hirshfeld's, and in a host that is otherwise no magnet a small one on the cell alone may be an artefact. atoms_near lists those within 3.6 Å of the guest, by their x, y and z from it in Å. band is at the one k-point, and gives each image's distance of the guest from its start in Å, and its energy in eV. Of the other bands, an unfinished one was usually stopped as too high, so its top is no saddle, and one to no well ends under 0.05 eV below its top. band's_warnings are the program's own codes. estimated_change_at_a_relaxed_volume_eV comes from the pressures and the bulk modulus, and isn't included in any value.", "lab_check": "This missed its check. In 16 scored cases in glasses of metals alone, the main method's mean barrier was on average 48% from the measured activation energy of diffusion (Hahn et al., 1987; Dörner and Mehrer, 1991; Sharma et al., 1994; Faupel et al., 2003; Rigoni et al., 2024), and too low in all, where our mark was 20%. So these single hops' barriers and rates shouldn't be taken for those of long-range diffusion. Changes between guests in one glass were off by a mean of 0.18 eV, or 65% of their measured size, and 8 of the 8 over 0.3 eV had the right sign. Ag's mean barrier in CuZr was 32% over a doubtful measurement that we had set aside beforehand. No solution energy was checked.", "known_errors": "Sites differ, so in nitrides and carbides a case's mean solution energy has a standard error of about 0.24 eV (34% of its typical size), and its mean barrier one of 0.23 eV (18%). In other hosts those are 0.16 eV (26%) and 0.18 eV (16%). A missed path leaves a barrier too high, and a missed site leaves a solution energy too high and usually its barrier too low. A settling of the glass that no run exposed counts as binding, and leaves a solution energy too low. The later rounds of the search lowered the first round's top by over 0.1 eV in 161 of 791 voids. In 5% of hops the motion across the top is chiefly the host's, so the barrier of the guest's own step may differ. In 15 cases, a search twice as hard from another seed moved 90 solution energies by a mean of 0.24 eV (31% of their mean size): 22 down and 14 up by over 0.1 eV, and at worst by 2.0. It moved 88 barriers by a mean of 0.29 eV (22% of their mean size): 22 down and 24 up by over 0.1 eV, and at worst by 2.5. It moved those 15 cases' mean barriers by a mean of 0.16 eV (12% of their mean size). Going from the one k-point to the mesh moved 1309 barriers of voids and vacancies by a mean of 0.05 eV (5% of their mean size), and a 3×3×3 mesh then moved 16 voids' barriers by a mean of 0.02 eV (1% of their mean size). VASP's r²SCAN, on the same structures, differed from 23 barriers by a mean of 0.005 eV (0.5% of their mean size). The test of a top's order left 13 voids' barriers unchanged, 12 of them in metallic glasses. Three more, in trial cells of nitrides, gave no comparison, as the repeat found a lower start. No larger cell was tried.", "the_host": {"cells": "3 periodic cells with no surface, chosen from four or five for a low energy and no strong Bragg peak, though so small a cell can be partly ordered or demixed. Learned potentials quenched them from the melt (NEP89, under 1 GPa, at about 2 K/ps; PET-MAD-S 1.6 at about 50 K/ps). The learned PET-MAD-S 1.6 annealed each briefly and kept whichever of 550 or more local disturbances, swaps of unlike atoms among them, lowered it, and r²SCAN relaxed it to about zero stress. Such a glass can still settle further, and a deposited film can be more porous, less pure or crystalline.", "atoms_in_a_cell": {"Cu": 50, "Ta": 50}, "in_r²SCAN_without_spin": {"density_g_cm3": 13.54, "one_cell's_rough_bulk_modulus_GPa": 190, "states_at_the_Fermi_level_per_eV_and_atom": 0.66}}, "over_the_voids": {"solution_energy_eV": {"count": 6, "mean": {"r²SCAN": 0.83, "RPBE": 1.0}, "r²SCAN's_range": [0.12, 1.47], "methods'_agreement_beyond_0.05_eV": {"on_each_member's_sign": {"agree": 6, "disagree": 0}, "on_each_pair's_order": {"agree": 15, "disagree": 0}}}, "barrier_eV": {"count": 6, "mean": {"r²SCAN": 1.11, "PBEsol": 1.09, "RPBE": 0.99}, "r²SCAN's_range": [0.93, 1.58], "r²SCAN's_standard_error": 0.1, "methods'_agreement_beyond_0.05_eV": {"on_each_member's_sign": {"agree": 6, "disagree": 0}, "on_each_pair's_order": {"agree": 8, "disagree": 2, "too_close_to_tell": 5}}}, "top_over_the_element_eV": {"count": 6, "mean": {"r²SCAN": 1.94, "PBEsol": 1.98, "RPBE": 2.0}, "r²SCAN's_range": [1.26, 2.83], "r²SCAN's_standard_error": 0.24, "methods'_agreement_beyond_0.05_eV": {"on_each_member's_sign": {"agree": 6, "disagree": 0}, "on_each_pair's_order": {"agree": 15, "disagree": 0}}}}, "voids": [{"cell": 1, "took_the_site_of_a_host_atom": "Cu", "solution_energy_eV": {"r²SCAN": 1.26, "PBEsol": 1.36, "RPBE": 1.4}, "barrier_eV": {"r²SCAN": 1.58, "PBEsol": 1.53, "RPBE": 1.4}, "top_over_the_element_eV": {"r²SCAN": 2.83, "PBEsol": 2.9, "RPBE": 2.8}, "end_over_start_eV": {"r²SCAN": 0.74, "PBEsol": 0.63, "RPBE": 0.56}, "log10_of_the_hop's_rate_per_s": {"100 °C": {"r²SCAN": -8.4, "PBEsol": -7.8, "RPBE": -6.0, "spread": 2.4}, "400 °C": {"r²SCAN": 1.3, "PBEsol": 1.7, "RPBE": 2.7, "spread": 1.4}}, "in_r²SCAN": {"start's_distance_from_the_void_Å": 1.7, "at_the_start": {"neighbours": {"Cu": {"count": 7, "shortest_Å": 2.53, "mean_Å": 2.68}, "Ta": {"count": 7, "shortest_Å": 2.93, "mean_Å": 3.13}}, "charge_e": 0.05, "volume_Å³": 17.2, "moment_μB": 0.0, "atoms_near": "Cu -1.17 -2.24 -0.18; Cu 1.01 -0.62 2.34; Cu 0.25 0.96 -2.46; Cu 2.20 0.29 -1.47; Cu 2.39 0.96 0.84; Cu -1.61 1.70 -1.36; Cu -1.65 2.22 0.88; Ta -2.16 -0.16 1.98; Ta 0.72 2.88 -0.37; Ta 2.39 -1.89 0.00; Ta -2.93 -0.34 -0.78; Ta 0.64 1.89 2.45; Ta 0.22 -2.10 -2.47; Ta -0.60 -2.61 2.23; Cu -1.55 -0.36 -3.10"}, "host_atoms_displaced_over_1_Å_at_the_start": {"Cu": 1}, "rise_in_the_cell's_pressure_on_insertion_GPa": 2.97, "estimated_change_at_a_relaxed_volume_eV": {"solution_energy": -0.22, "barrier": -0.08}, "at_the_top": {"neighbours": {"Cu": {"count": 4, "shortest_Å": 2.5, "mean_Å": 2.65}, "Ta": {"count": 8, "shortest_Å": 2.79, "mean_Å": 3.12}}, "charge_e": -0.14, "volume_Å³": 18.4, "moment_μB": 0.0}, "moving_most_across_the_top": "Cu, 2.8 Å from the guest", "at_the_end": {"neighbours": {"Cu": {"count": 3, "shortest_Å": 2.61, "mean_Å": 2.63}, "Ta": {"count": 8, "shortest_Å": 2.7, "mean_Å": 2.93}}, "charge_e": -0.46, "volume_Å³": 18.3, "moment_μB": 0.0}, "jump_Å": 2.7, "neighbours_left_behind": 7, "other_atoms_that_moved_over_1_Å": ["Cu 2.9", "Cu 2.7", "Cu 2.7"], "band": [[0.0, 0.0], [0.2, 0.2], [0.5, 0.34], [0.7, 0.59], [1.1, 1.12], [1.3, 1.48], [1.7, 1.31], [2.2, 1.2], [2.5, 1.14], [2.7, 0.87], [2.7, 0.87]], "other_bands'_tops_eV": ["1.96 (unfinished)", "2.20 (unfinished)", "2.49 (unfinished)"], "moved_with_spin": false, "rise_in_the_cell's_pressure_from_start_to_top_GPa": 0.5}}, {"cell": 1, "solution_energy_eV": {"r²SCAN": 1.47, "PBEsol": 1.45, "RPBE": 1.54}, "barrier_eV": {"r²SCAN": 0.94, "PBEsol": 0.87, "RPBE": 0.68}, "top_over_the_element_eV": {"r²SCAN": 2.4, "PBEsol": 2.32, "RPBE": 2.22}, "end_over_start_eV": {"r²SCAN": 0.67, "PBEsol": 0.64, "RPBE": 0.52}, "log10_of_the_hop's_rate_per_s": {"100 °C": {"r²SCAN": 0.2, "PBEsol": 1.2, "RPBE": 3.7, "spread": 3.5}, "400 °C": {"r²SCAN": 6.1, "PBEsol": 6.6, "RPBE": 8.1, "spread": 2.0}}, "in_r²SCAN": {"start's_distance_from_the_void_Å": 0.8, "at_the_start": {"neighbours": {"Cu": {"count": 5, "shortest_Å": 2.47, "mean_Å": 2.6}, "Ta": {"count": 6, "shortest_Å": 2.63, "mean_Å": 2.87}}, "charge_e": -0.31, "volume_Å³": 17.3, "moment_μB": 0.0}, "host_atoms_displaced_over_1_Å_at_the_start": {"Ta": 1}, "rise_in_the_cell's_pressure_on_insertion_GPa": 2.81, "estimated_change_at_a_relaxed_volume_eV": {"solution_energy": -0.19, "barrier": -0.06}, "at_the_top": {"neighbours": {"Cu": {"count": 3, "shortest_Å": 2.51, "mean_Å": 2.65}, "Ta": {"count": 7, "shortest_Å": 2.61, "mean_Å": 2.86}}, "charge_e": -0.42, "volume_Å³": 18.3, "moment_μB": 0.0}, "moving_most_across_the_top": "the guest", "at_the_end": {"neighbours": {"Cu": {"count": 2, "shortest_Å": 2.52, "mean_Å": 2.58}, "Ta": {"count": 9, "shortest_Å": 2.66, "mean_Å": 2.94}}, "charge_e": -0.54, "volume_Å³": 18.7, "moment_μB": 0.0}, "jump_Å": 2.51, "neighbours_left_behind": 5, "other_atoms_that_moved_over_1_Å": ["Ta 1.6"], "band": [[0.0, 0.0], [0.4, 0.38], [0.9, 0.79], [1.3, 0.9], [1.7, 0.88], [1.9, 0.86], [2.3, 0.68], [2.5, 0.59]], "other_bands'_tops_eV": ["0.90", "1.09", "0.99 (to no well)", "0.99 (to no well)", "1.41 (unfinished)"], "moved_with_spin": false, "rise_in_the_cell's_pressure_from_start_to_top_GPa": 0.4}}, {"cell": 2, "took_the_site_of_a_host_atom": "Cu", "solution_energy_eV": {"r²SCAN": 0.12, "PBEsol": 0.18, "RPBE": 0.42}, "barrier_eV": {"r²SCAN": 1.14, "PBEsol": 1.04, "RPBE": 1.0}, "top_over_the_element_eV": {"r²SCAN": 1.26, "PBEsol": 1.22, "RPBE": 1.42}, "end_over_start_eV": {"r²SCAN": 0.62, "PBEsol": 0.55, "RPBE": 0.42}, "log10_of_the_hop's_rate_per_s": {"100 °C": {"r²SCAN": -2.5, "PBEsol": -1.1, "RPBE": -0.6, "spread": 1.9}, "400 °C": {"r²SCAN": 4.6, "PBEsol": 5.4, "RPBE": 5.7, "spread": 1.1}}, "in_r²SCAN": {"start's_distance_from_the_void_Å": 1.6, "at_the_start": {"neighbours": {"Cu": {"count": 10, "shortest_Å": 2.67, "mean_Å": 2.84}, "Ta": {"count": 4, "shortest_Å": 2.88, "mean_Å": 3.08}}, "charge_e": 0.23, "volume_Å³": 17.6, "moment_μB": 0.0}, "host_atoms_displaced_over_1_Å_at_the_start": {"Cu": 4}, "rise_in_the_cell's_pressure_on_insertion_GPa": 2.46, "estimated_change_at_a_relaxed_volume_eV": {"solution_energy": -0.15, "barrier": -0.03}, "at_the_top": {"neighbours": {"Cu": {"count": 11, "shortest_Å": 2.39, "mean_Å": 2.69}, "Ta": {"count": 1, "shortest_Å": 3.0, "mean_Å": 3.0}}, "charge_e": 0.4, "volume_Å³": 15.8, "moment_μB": 0.0}, "moving_most_across_the_top": "Cu, 2.7 Å from the guest", "at_the_end": {"neighbours": {"Cu": {"count": 9, "shortest_Å": 2.56, "mean_Å": 2.62}, "Ta": {"count": 1, "shortest_Å": 3.05, "mean_Å": 3.05}}, "charge_e": 0.33, "volume_Å³": 16.6, "moment_μB": 0.0}, "jump_Å": 2.15, "neighbours_left_behind": 9, "other_atoms_that_moved_over_1_Å": ["Cu 2.6", "Cu 1.7", "Cu 1.5", "Cu 1.0"], "band": [[0.0, 0.0], [0.3, 0.28], [0.6, 0.79], [0.9, 1.17], [1.2], [1.4, 1.07], [1.6, 0.81], [1.8, 0.7], [1.9, 0.84], [2.0, 0.9], [2.1, 0.86]], "band's_warnings": ["neb_end_point"], "other_bands'_tops_eV": ["1.50 (unfinished)", "2.47 (unfinished)", "2.84 (unfinished)", "2.86 (unfinished)"], "moved_with_spin": false, "rise_in_the_cell's_pressure_from_start_to_top_GPa": 0.2}}, {"cell": 2, "took_the_site_of_a_host_atom": "Cu", "solution_energy_eV": {"r²SCAN": 0.69, "PBEsol": 0.74, "RPBE": 0.93}, "barrier_eV": {"r²SCAN": 1.09, "PBEsol": 1.1, "RPBE": 0.99}, "top_over_the_element_eV": {"r²SCAN": 1.78, "PBEsol": 1.84, "RPBE": 1.93}, "end_over_start_eV": {"r²SCAN": 0.41, "PBEsol": 0.37, "RPBE": 0.37}, "log10_of_the_hop's_rate_per_s": {"100 °C": {"r²SCAN": -1.8, "PBEsol": -1.9, "RPBE": -0.5, "spread": 1.4}, "400 °C": {"r²SCAN": 5.0, "PBEsol": 4.9, "RPBE": 5.7, "spread": 0.8}}, "in_r²SCAN": {"start's_distance_from_the_void_Å": 2.8, "at_the_start": {"neighbours": {"Cu": {"count": 6, "shortest_Å": 2.53, "mean_Å": 2.72}, "Ta": {"count": 6, "shortest_Å": 2.83, "mean_Å": 2.97}}, "charge_e": -0.16, "volume_Å³": 18.1, "moment_μB": 0.0, "atoms_near": "Cu 0.97 -0.56 -2.27; Cu -2.51 0.47 0.24; Cu -1.56 -1.66 1.23; Cu 1.19 1.84 1.75; Ta 2.72 0.70 -0.38; Cu 0.98 1.96 -1.82; Ta 1.00 -1.68 2.19; Ta -0.77 2.84 0.08; Ta -0.94 0.75 2.74; Cu 2.28 -1.92 -0.33; Ta -1.55 -2.06 -1.59; Ta -1.55 0.47 -2.66; Cu 0.24 -3.18 0.04"}, "host_atoms_displaced_over_1_Å_at_the_start": {"Cu": 3}, "rise_in_the_cell's_pressure_on_insertion_GPa": 2.57, "estimated_change_at_a_relaxed_volume_eV": {"solution_energy": -0.17, "barrier": -0.06}, "at_the_top": {"neighbours": {"Cu": {"count": 6, "shortest_Å": 2.42, "mean_Å": 2.74}, "Ta": {"count": 5, "shortest_Å": 2.75, "mean_Å": 2.91}}, "charge_e": -0.12, "volume_Å³": 18.2, "moment_μB": 0.0, "atoms_near": "Cu -0.13 1.71 1.71; Cu -0.98 -1.30 -1.88; Ta 1.92 -0.27 -1.95; Cu 2.39 -1.24 0.64; Cu -0.16 1.27 -2.46; Ta -0.27 -2.42 1.49; Ta -1.85 2.16 -0.50; Cu 0.98 -2.57 -0.97; Ta -2.15 0.23 2.09; Ta 2.59 1.44 0.66; Cu 1.42 0.18 2.74; Cu -2.65 -2.11 0.43; Cu 0.38 3.53 0.26; Cu -3.53 -0.08 -0.51"}, "moving_most_across_the_top": "Cu, 2.5 Å from the guest", "at_the_end": {"neighbours": {"Cu": {"count": 6, "shortest_Å": 2.4, "mean_Å": 2.66}, "Ta": {"count": 6, "shortest_Å": 2.74, "mean_Å": 3.04}}, "charge_e": -0.11, "volume_Å³": 17.5, "moment_μB": 0.0}, "jump_Å": 2.03, "neighbours_left_behind": 4, "other_atoms_that_moved_over_1_Å": ["Cu 2.4", "Cu 2.4", "Ta 1.3"], "band": [[0.0, 0.0], [0.2, 0.26], [0.4, 0.87], [0.9, 0.99], [1.5, 1.09], [1.8, 0.69], [2.0, 0.42]], "other_bands'_tops_eV": ["1.09", "1.09", "1.49", "1.43 (unfinished)", "1.92 (unfinished)"], "moved_with_spin": false, "rise_in_the_cell's_pressure_from_start_to_top_GPa": 0.42}}, {"cell": 3, "took_the_site_of_a_host_atom": "Cu", "solution_energy_eV": {"r²SCAN": 0.57, "PBEsol": 0.61, "RPBE": 0.74}, "barrier_eV": {"r²SCAN": 0.93, "PBEsol": 1.04}, "top_over_the_element_eV": {"r²SCAN": 1.51, "PBEsol": 1.65, "RPBE": 1.63}, "end_over_start_eV": {"r²SCAN": 0.01, "PBEsol": 0.01, "RPBE": 0.0}, "log10_of_the_hop's_rate_per_s": {"100 °C": {"r²SCAN": 0.3, "PBEsol": -1.2, "RPBE": 0.8, "spread": 2.0}, "400 °C": {"r²SCAN": 6.2, "PBEsol": 5.3, "RPBE": 6.5, "spread": 1.2}}, "in_r²SCAN": {"start's_distance_from_the_void_Å": 3.5, "at_the_start": {"neighbours": {"Cu": {"count": 5, "shortest_Å": 2.49, "mean_Å": 2.59}, "Ta": {"count": 6, "shortest_Å": 2.76, "mean_Å": 3.05}}, "charge_e": -0.11, "volume_Å³": 18.1, "moment_μB": 0.0, "atoms_near": "Cu 1.60 -1.26 1.44; Cu -0.11 -1.64 -1.90; Cu -1.50 -2.10 0.11; Cu -1.77 -0.18 1.91; Ta -0.84 2.62 0.10; Cu 1.24 1.59 -1.91; Ta 2.36 1.64 0.49; Ta 2.66 -0.81 -1.03; Ta -1.59 0.82 -2.47; Ta -3.07 0.18 -0.24; Cu 1.63 0.76 2.85; Cu -0.05 -2.98 1.84; Ta 1.23 -3.28 -0.49"}, "host_atoms_displaced_over_1_Å_at_the_start": {"Cu": 2}, "rise_in_the_cell's_pressure_on_insertion_GPa": 2.75, "estimated_change_at_a_relaxed_volume_eV": {"solution_energy": -0.18, "barrier": -0.06}, "at_the_top": {"neighbours": {"Cu": {"count": 5, "shortest_Å": 2.42, "mean_Å": 2.63}, "Ta": {"count": 6, "shortest_Å": 2.66, "mean_Å": 3.11}}, "charge_e": 0.07, "volume_Å³": 18.0, "moment_μB": 0.0, "atoms_near": "Cu 0.87 -2.19 0.55; Cu 1.09 0.21 2.18; Cu -0.50 -1.24 -2.24; Cu -2.41 -0.68 0.80; Ta -1.79 1.62 -1.11; Ta 2.31 1.54 -0.84; Cu 0.52 1.02 -2.85; Ta 2.16 -1.23 -1.84; Ta -0.96 -1.47 2.81; Ta -1.63 1.43 2.52; Ta 3.20 -0.61 0.84; Cu -2.17 -2.48 -1.09; Cu 0.25 3.19 -1.44"}, "moving_most_across_the_top": "the guest", "at_the_end": {"neighbours": {"Cu": {"count": 6, "shortest_Å": 2.45, "mean_Å": 2.8}, "Ta": {"count": 6, "shortest_Å": 2.76, "mean_Å": 2.98}}, "charge_e": 0.0, "volume_Å³": 18.0, "moment_μB": 0.0}, "jump_Å": 2.29, "neighbours_left_behind": 4, "other_atoms_that_moved_over_1_Å": ["Ta 2.0", "Cu 1.8", "Cu 1.8", "Cu 1.6"], "band": [[0.0, 0.0], [0.1, 0.11], [0.3, 0.32], [0.6, 0.52], [0.9, 0.65], [1.3], [1.7, 0.66], [2.1, 0.26], [2.4, 0.09], [2.3, -0.02], [2.3, -0.06]], "other_bands'_tops_eV": ["1.01 (unfinished)", "1.21 (unfinished)", "1.52 (unfinished)", "1.98 (unfinished)"], "moved_with_spin": false, "rise_in_the_cell's_pressure_from_start_to_top_GPa": 0.44}}, {"cell": 3, "took_the_site_of_a_host_atom": "Cu", "barrier_eV": {"PBEsol": 0.96, "RPBE": 1.0}, "end_over_start_eV": {"PBEsol": -0.26, "RPBE": -0.08}, "log10_of_the_hop's_rate_per_s": {"100 °C": {"r²SCAN": -0.4, "PBEsol": 0.0, "RPBE": -0.6, "spread": 0.6}, "400 °C": {"r²SCAN": 5.8, "PBEsol": 6.0, "RPBE": 5.6, "spread": 0.4}}, "host_settled_by_eV": {"r²SCAN": 0.19}, "in_r²SCAN": {"start's_distance_from_the_void_Å": 1.7, "at_the_start": {"neighbours": {"Cu": {"count": 6, "shortest_Å": 2.65, "mean_Å": 2.86}, "Ta": {"count": 7, "shortest_Å": 2.73, "mean_Å": 2.96}}, "charge_e": -0.24, "volume_Å³": 18.3, "moment_μB": 0.0, "atoms_near": "Cu 2.50 -0.81 -0.35; Cu 1.08 -0.25 -2.44; Cu -0.45 -2.03 -1.73; Ta 0.72 -0.82 2.50; Ta -2.13 0.27 -1.84; Ta 0.08 2.36 -1.63; Cu 1.07 -2.68 0.27; Ta 0.05 2.13 2.05; Ta -1.44 -2.38 1.13; Ta -2.08 2.14 0.39; Cu 2.16 2.13 -0.08; Cu 2.65 0.70 1.61; Ta -2.10 -0.02 2.56; Cu -3.49 -0.32 0.29"}, "host_atoms_displaced_over_1_Å_at_the_start": {"Cu": 3, "Ta": 1}, "rise_in_the_cell's_pressure_on_insertion_GPa": 2.85, "estimated_change_at_a_relaxed_volume_eV": {"solution_energy": -0.17, "barrier": -0.05}, "at_the_top": {"neighbours": {"Cu": {"count": 6, "shortest_Å": 2.47, "mean_Å": 2.71}, "Ta": {"count": 6, "shortest_Å": 2.78, "mean_Å": 3.15}}, "charge_e": 0.07, "volume_Å³": 18.6, "moment_μB": 0.0, "atoms_near": "Cu 1.53 -1.59 1.10; Cu 0.06 -1.42 -2.12; Cu -1.49 -2.14 -0.37; Cu 0.74 2.15 1.32; Ta -1.11 2.52 -0.35; Cu 1.04 1.44 -2.32; Ta -3.00 0.09 -0.42; Cu 1.63 0.46 2.55; Ta 2.71 -0.85 -1.36; Ta 2.71 1.71 -0.24; Ta -0.49 -1.00 3.14; Ta -1.71 0.71 -2.81; Cu -0.22 -3.21 1.33"}, "moving_most_across_the_top": "Cu, 4.6 Å from the guest", "at_the_end": {"neighbours": {"Cu": {"count": 5, "shortest_Å": 2.57, "mean_Å": 2.65}, "Ta": {"count": 7, "shortest_Å": 2.86, "mean_Å": 2.97}}, "charge_e": -0.23, "volume_Å³": 17.7, "moment_μB": 0.0}, "jump_Å": 2.45, "neighbours_left_behind": 7, "other_atoms_that_moved_over_1_Å": ["Cu 2.7", "Cu 2.3", "Ta 2.2", "Cu 2.2", "Cu 1.9", "Ta 1.6", "Cu 1.0"], "band": [[0.0, 0.0], [0.3, 0.3], [1.0, 0.8], [1.6, 0.94], [1.8, 0.86], [2.0, 0.9], [2.2, 0.92], [2.3], [2.4, 0.56], [2.5, 0.15], [2.5, -0.08]], "other_bands'_tops_eV": ["1.66", "1.90 (unfinished)", "2.89 (unfinished)"], "moved_with_spin": false, "rise_in_the_cell's_pressure_from_start_to_top_GPa": 0.35}}], "run_times": ["a search for paths on the learned potential PET-MAD-S 1.6 (101 atoms): 3,258 s on 16 vCPUs (AMD EPYC).", "r²SCAN relaxations and elastic bands in our DFT code, for a guest in a void, 12 runs (101 atoms): 56 to 125 s each on one H100.", "searches for saddles and their ends with a learned potential, and not DFT, 6 runs (101 atoms): 51 to 152 s each on one shared H100.", "searches for lower electronic states, and single points in r²SCAN, PBEsol and RPBE, in our DFT code, 8 runs (100 to 101 atoms): 58 to 175 s each on one H100.", "r²SCAN relaxation of an element's crystal in our DFT code (1 atoms): 19 s on 8 vCPUs (AMD EPYC).", "PBEsol relaxation of an element's crystal in our DFT code (1 atoms): 16 s on 8 vCPUs (AMD EPYC).", "RPBE relaxation of an element's crystal in our DFT code (1 atoms): 20 s on 8 vCPUs (AMD EPYC).", "searches for lower electronic states, and single points in r²SCAN, PBEsol and RPBE, in our DFT code, 2 runs (100 atoms): 49 to 52 s each on one H200."]}